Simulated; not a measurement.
{"formula": "BaCoBr4", "space_group": "I4_1/amd", "property": "relaxed structure and formation energy", "method": {"name": "r²SCAN+U+rVV10 (U = 2.3 eV on Co)", "program": "dft", "known_error": "On oxides and halides with a U in our tests, it missed measured formation enthalpies by 0.03 eV per atom and volumes by 2% on average. Its competing phases and elements may have used any of our builds. Put on one zero, their energies agreed within 0.13 meV per atom in nine of ten, but about one magnetic run in fifty ended in another state."}, "notes": ["A learned potential took the relaxation's first steps, and DFT finished it. No distortion of lower symmetry was looked for, except any that an order of spins or orbitals brings, so the crystal may be unstable against one.", "The hull is built from a list of measured and predicted phases of these elements, in the same method. Most of those were relaxed by a learned potential and then loosely by DFT, which in a few left the potential's cell as it was.", "The energies of the metals with a U, and of O₂, F₂ and Cl₂, each have a shift that is fitted to measured formation enthalpies.", "The formation energy is relative to bcc Ba, Co's fitted energy and solid Br₂.", "Our list of phases has no other structure of this formula, so none was compared.", "In our tests on five chlorides and bromides, the gap in r²SCAN with a U was up to 1.5 eV too narrow.", "r²SCAN+U+rVV10 can choose the wrong magnetic order, or give one to a crystal that really has none."], "caution": "Some of these results are doubtful; see the notes after them.", "structure": {"origin_choice": 2, "cell": {"a": 10.104, "c": 8.616}, "sites": [["Ba", "4a", 0, 0.75, 0.125], ["Co", "4b", 0, 0.25, 0.375], ["Br", "16h", 0, 0.0662, 0.1973]], "relaxed_in": "r²SCAN+U+rVV10 (U = 2.3 eV on Co)", "before_relaxation": {"source": "a calculated one from the Alexandria database", "space_group": "I4_1/amd", "origin_choice": 2, "cell": {"a": 10.324, "c": 8.629}, "sites": [["Ba", "4a", 0, 0.75, 0.125], ["Co", "4b", 0, 0.25, 0.375], ["Br", "16h", 0, 0.0701, 0.1985]]}}, "values": {"formation_energy_eV_per_atom": -1.546, "energy_above_hull_meV_per_atom": 72, "band_gap_eV": 3.35, "gap_is_direct": false, "least_direct_gap_eV": 3.4, "density_g_per_cm3": 3.9, "volume_Å3_per_atom": 36.65, "magnetic_order": "antiferromagnetic", "kind_of_order_is_decided_in_this_method": true, "net_moment_μB_per_formula_unit": 0.0, "dimensions_of_bonding": 3, "is_polar": false, "nearest_neighbours_Å": {"Co–Br": 2.41, "Ba–Br": 3.26}, "neighbours": {"Ba": "8 Br (4 at 3.26 and 4 at 3.34 Å)", "Co": "4 Br at 2.41 Å [CoBr₄ tetrahedron, angles 101 to 114°]", "Br": "1 Co at 2.41 Å and 2 Ba at 3.26 and 3.34 Å"}, "lowest_mixture_of_other_formulas": [{"formula": "BaBr2", "space_group": "Pnma", "share_of_atoms": 0.5, "formation_energy_eV_per_atom": -2.556, "structure_is_from": "the Materials Project"}, {"formula": "CoBr2", "space_group": "P-3m1", "share_of_atoms": 0.5, "formation_energy_eV_per_atom": -0.679, "structure_is_from": "the Materials Project"}], "energy_above_that_mixture_meV_per_atom": 72}, "notes_on_the_results": {"notes": ["Through its 8 Br, Ba shares edges with 4 Ba and 2 Co, and corners with 4 Co. Through its 4 Br, Co shares edges with 2 Ba, and corners with 4 Ba.", "Occupations of the d shells' natural orbitals, out of 1 for each spin, with U = 2.3 eV on Co: Co, majority 1.00 × 5 and minority 1.00, 0.99, 0.12 × 2, 0.10.", "The electrons with a U may settle in several states, and this is the lowest that a search found in this cell.", "The band gap is indirect, from Γ to the zone-boundary point k = (0.5, 0.5, 0). The least direct gap lies at the zone-boundary point k = (0.5, 0.5, 0.5). Here k is in the reciprocal axes of the conventional cell."]}, "run_times": {"relaxation_and_ground_state": ["The learned potential PET-OMat, first guess at the structure, which DFT may not use (12 atoms): 7 s on 4 vCPUs (Intel Xeon).", "r²SCAN+U+rVV10 single point, 10 runs (spin-polarised): from 17 s (12 atoms, 16 k-points, light settings) to 33 s (24 atoms, 8 k-points, light settings) on 4 vCPUs (Intel Xeon), summing to 3.9 min.", "r²SCAN+U+rVV10 single point, 2 runs (24 atoms, 12 k-points, spin-polarised, light settings): 10 to 13 s each on 16 vCPUs.", "r²SCAN+U+rVV10 search for the lowest filling of the orbitals, 2 runs (12 atoms, 2×2×2 k-mesh, spin-polarised, light settings): 25 to 95 s each on 4 vCPUs (Intel Xeon).", "r²SCAN+U+rVV10 relaxation, 3 runs (12 atoms, spin-polarised): from 11 s to 22 s (both of those: 5×5×5 k-mesh, 2 steps) on 16 vCPUs (Intel Xeon), summing to 49 s.", "r²SCAN+U+rVV10 single point (12 atoms, 3×3×3 k-mesh, light settings): 31 s on 4 vCPUs (Intel Xeon).", "r²SCAN+U+rVV10 single point with band energies, 3 runs (12 atoms, 5×5×5 k-mesh, spin-polarised): from 21 s (bands at 38 k-points) to 30 s (bands at 8 k-points) on 16 vCPUs (Intel Xeon), summing to 79 s.", "Together these used 66 vCPU-minutes."]}}